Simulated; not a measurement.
{"material": "amorphous Y₀.₆Hf₀.₄O₁.₄₆N₀.₁₆ on monolayer WS₂", "family": "amorphous insulators on monolayer channels", "design": {"channel": "WS2", "host": "Y", "guest": "Hf", "share": 0.4, "nitrogen": 0.1}, "what": "one periodic stack of amorphous Y₀.₆Hf₀.₄O₁.₄₆N₀.₁₆ and monolayer WS₂, with two interfaces", "formula": "Hf17W12Y25H8N7O65S24", "method": "A stack is periodic, with one perfect trigonal prismatic sheet of 12 formula units between the two faces of a film of the insulator. The film was melted and quenched alone by the learned potential PET-MAD, with every mass set to 25 u, and four hydrogens on each face, which extra anions balance (two H₂O in an oxide). Restraints kept it within 21 Å, the anions apart, and each hydrogen on an anion near its face. That potential, with D3's dispersion, laid the sheet on the film and set the stack's height. Then r²SCAN+rVV10 relaxed its atoms for up to about eight steps at Γ, and r²SCAN at one other k-point lined up the sheet and the film's middle by the potentials at their atoms. The insulator's edges are medians over 6 cells of the glass alone, which PET-MAD quenched and r²SCAN relaxed. They are from PBE0 with 1/ε∞ of exact exchange, in one snapshot of PET-MAD's zero-point and 300 K vibrations. The sheet is cut from the 2H crystal, as r²SCAN+rVV10 relaxes that. Its edges are the free sheet's in HSE06, each moved as spin–orbit coupling moves r²SCAN's. The code is our DFT code, but for the crystal, the spin–orbit shifts and the glass's ε∞, which are VASP's.", "check_against_measurements": {"summary": "This method failed its check, against 20 barriers for holes by photoemission on MoS₂ and WS₂ of one or more layers. A change of insulator was 1.31 eV off (root mean square), where 0.5 was allowed and predicting no change gives 1.28. The values were 1.0 eV off, and the worst, one each of TiO₂ and ZnO, 2.5 eV. Three changes of channel on silica were 0.95 eV off, against 0.57. Six conduction edges by internal photoemission were from 0.4 eV too low to 1.4 eV too high. These figures are from before hydrogen was tethered to the anions in the melt. The channel's gap, which the barrier for electrons subtracts, is unchecked, as are the density, the permittivity and the bonds.", "properties": {}}, "caveats": ["The barriers rest on the dipoles of the film's faces, which the potential and the assumed amount of hydrogen set, and the standard errors leave that out. The potential feels no long-range field, and nothing keeps a film unpolarised. So a stack's barriers are for the film's middle, between faces whose own can differ by 2 eV. An insulator that is grown on a sheet may meet it quite differently, and its screening of the sheet's gap isn't included.", "A stack has a gap if r²SCAN gives it over 0.3 eV at its one k-point. The others are averaged in, and the mean is unsound if they are the majority.", "By our own rule, a cell is partly crystallised if its cations' strongest Bragg peak is over half a perfect crystal's. Glassy ones have 0.15 to 0.4 of it, and some lie between.", "The hybrid's gaps of these glasses can miss those of real films by about 2 eV either way. Silica's is 9.9 eV against a measured 8.9 (Afanas'ev and Stesmans, 2000).", "The quick quench leaves defects in some films, such as molecules of water, or silicon with under four anions."], "against_photoemission": "This very pair wasn't compared. In the check's Y₂O₃ on monolayer WS₂, the barrier for holes is 1.40 eV below one group's measured value. Nitrogen moves the valence edge, and this design may miss by another amount.", "this_stack": {"electron_barrier_ev": 2.815, "hole_barrier_ev": 0.242, "r2scan_gap_at_one_k_point_ev": 1.24}, "mean_of_all_stacks": {"electron_barrier_ev": 2.778, "hole_barrier_ev": 0.283, "percent_with_a_gap": 100.0}, "partly_crystallised": false, "strongest_bragg_peak_of_the_cations": 0.458, "closest_pair_across_without_hydrogen": {"atoms": "S–O", "angstrom": 2.88}, "hydrogens_on_no_anion": 0, "oxygens_with_two_or_more_hydrogens": 0, "quench_ps": 15.0, "structure_from_learned_potential": {"lattice_angstrom": [[10.97, 0.0, 0.0], [-5.485, 9.5, 0.0], [0.0, 0.0, 24.822]], "sites_fractional": [["W", 0.1946, 0.693, 0.0578], ["S", 0.8586, 0.3557, 0.9965], ["S", 0.8608, 0.3611, 0.121], ["W", 0.3604, 0.0276, 0.0598], ["S", 0.027, 0.6927, 0.9941], ["S", 0.0283, 0.6967, 0.1174], ["W", 0.193, 0.1929, 0.0589], ["S", 0.8574, 0.8598, 0.9959], ["S", 0.8618, 0.8591, 0.1222], ["W", 0.3597, 0.5267, 0.0597], ["S", 0.0257, 0.1919, 0.9958], ["S", 0.0272, 0.1939, 0.1222], ["W", 0.5277, 0.8593, 0.0609], ["S", 0.194, 0.5259, 0.9956], ["S", 0.1918, 0.5276, 0.1219], ["W", 0.5263, 0.359, 0.0598], ["S", 0.1962, 0.0288, 0.9955], ["S", 0.1916, 0.026, 0.1217], ["W", 0.693, 0.6931, 0.0598], ["S", 0.3604, 0.36, 0.9967], ["S", 0.3589, 0.3594, 0.1222], ["W", 0.8596, 0.0258, 0.0599], ["S", 0.5264, 0.6935, 0.9972], ["S", 0.5262, 0.6917, 0.1235], ["W", 0.6929, 0.192, 0.0601], ["S", 0.3646, 0.8625, 0.9981], ["S", 0.3574, 0.8585, 0.1225], ["W", 0.8593, 0.5252, 0.0574], ["S", 0.5276, 0.1932, 0.9969], ["S", 0.5272, 0.1933, 0.1233], ["W", 0.027, 0.8623, 0.057], ["S", 0.6907, 0.5258, 0.9966], ["S", 0.6949, 0.5262, 0.1219], ["W", 0.0269, 0.3597, 0.0589], ["S", 0.6924, 0.0253, 0.9975], ["S", 0.6936, 0.0269, 0.124], ["O", 0.8342, 0.4219, 0.7489], ["O", 0.7699, 0.4701, 0.3071], ["Y", 0.7357, 0.3049, 0.8304], ["O", 0.9395, 0.0042, 0.8031], ["O", 0.734, 0.7376, 0.5002], ["O", 0.2978, 0.1977, 0.6619], ["Y", 0.4648, 0.1733, 0.6241], ["O", 0.5363, 0.8482, 0.7869], ["O", 0.3087, 0.1941, 0.3628], ["Y", 0.3205, 0.4459, 0.52], ["O", 0.3343, 0.1002, 0.4612], ["O", 0.581, 0.3602, 0.7998], ["Y", 0.7801, 0.222, 0.7083], ["O", 0.3104, 0.048, 0.7779], ["O", 0.8045, 0.2757, 0.6228], ["Y", 0.0311, 0.2413, 0.8075], ["O", 0.6728, 0.7815, 0.3806], ["N", 0.3353, 0.6739, 0.3572], ["O", 0.5532, 0.197, 0.7034], ["N", 0.2216, 0.7367, 0.5706], ["Y", 0.3834, 0.9075, 0.8104], ["Y", 0.6602, 0.0851, 0.479], ["O", 0.9143, 0.5848, 0.5557], ["O", 0.125, 0.5159, 0.2833], ["Hf", 0.7694, 0.4377, 0.3904], ["O", 0.8095, 0.0845, 0.4197], ["Y", 0.0823, 0.54, 0.7386], ["O", 0.5923, 0.4683, 0.3765], ["O", 0.8274, 0.6319, 0.4226], ["Hf", 0.2217, 0.5852, 0.6166], ["Hf", 0.6334, 0.6198, 0.4322], ["O", 0.4013, 0.4948, 0.2974], ["Hf", 0.8552, 0.9829, 0.3602], ["O", 0.7866, 0.1445, 0.7964], ["Y", 0.8887, 0.707, 0.2765], ["Y", 0.6141, 0.0666, 0.2682], ["O", 0.0226, 0.1366, 0.6379], ["Hf", 0.5055, 0.2735, 0.5028], ["Y", 0.545, 0.7292, 0.3007], ["Hf", 0.9554, 0.2928, 0.4192], ["Y", 0.2257, 0.441, 0.3411], ["O", 0.7298, 0.7715, 0.73], ["O", 0.5002, 0.442, 0.4781], ["O", 0.084, 0.8622, 0.5031], ["Hf", 0.2976, 0.9082, 0.5236], ["O", 0.0389, 0.1972, 0.3628], ["Hf", 0.4032, 0.774, 0.4282], ["N", 0.6222, 0.2644, 0.4374], ["O", 0.2349, 0.2608, 0.7714], ["O", 0.4146, 0.599, 0.5902], ["Y", 0.5134, 0.6407, 0.681], ["N", 0.9034, 0.7007, 0.8141], ["Y", 0.2038, 0.3236, 0.6929], ["O", 0.8015, 0.5966, 0.6606], ["O", 0.8582, 0.3183, 0.3539], ["O", 0.2521, 0.8116, 0.8836], ["O", 0.8807, 0.2849, 0.4953], ["Y", 0.0564, 0.7803, 0.4114], ["O", 0.5309, 0.1797, 0.3137], ["O", 0.4748, 0.8785, 0.5054], ["Hf", 0.9095, 0.4115, 0.279], ["O", 0.0326, 0.6789, 0.3326], ["O", 0.0151, 0.3073, 0.7284], ["O", 0.4993, 0.4517, 0.7117], ["O", 0.0401, 0.5728, 0.654], ["Y", 0.1727, 0.1643, 0.4319], ["O", 0.8258, 0.4632, 0.894], ["O", 0.3329, 0.258, 0.5527], ["O", 0.7777, 0.0187, 0.7003], ["O", 0.9607, 0.9034, 0.5889], ["O", 0.2647, 0.9228, 0.3531], ["O", 0.2228, 0.7523, 0.4569], ["Y", 0.039, 0.6311, 0.8605], ["O", 0.4282, 0.8422, 0.2649], ["Y", 0.7363, 0.5585, 0.7464], ["O", 0.4623, 0.6488, 0.4666], ["O", 0.0284, 0.439, 0.829], ["N", 0.2807, 0.5591, 0.6935], ["Y", 0.2039, 0.0469, 0.2956], ["O", 0.1711, 0.3747, 0.4405], ["Hf", 0.4215, 0.2508, 0.7507], ["O", 0.7996, 0.2448, 0.2374], ["Y", 0.0508, 0.7648, 0.6168], ["N", 0.9274, 0.5634, 0.2193], ["O", 0.5452, 0.1015, 0.8601], ["O", 0.6134, 0.3627, 0.576], ["Hf", 0.1612, 0.1063, 0.5929], ["O", 0.9681, 0.4952, 0.4272], ["O", 0.9811, 0.9512, 0.4251], ["Hf", 0.7392, 0.9393, 0.7747], ["O", 0.0684, 0.1265, 0.5206], ["O", 0.5124, 0.9775, 0.4063], ["Y", 0.5879, 0.7829, 0.5455], ["O", 0.1598, 0.8515, 0.2463], ["Y", 0.056, 0.5501, 0.5081], ["O", 0.6783, 0.7933, 0.6248], ["O", 0.671, 0.6414, 0.2658], ["O", 0.249, 0.9839, 0.5962], ["O", 0.4934, 0.0981, 0.5432], ["O", 0.9764, 0.9258, 0.313], ["Hf", 0.7999, 0.458, 0.6116], ["O", 0.0167, 0.8787, 0.6906], ["Hf", 0.2369, 0.7405, 0.3049], ["N", 0.1271, 0.4257, 0.564], ["Y", 0.5376, 0.4083, 0.292], ["O", 0.3451, 0.2249, 0.2425], ["Hf", 0.9228, 0.911, 0.5071], ["O", 0.7227, 0.9678, 0.3022], ["Hf", 0.4461, 0.1167, 0.3869], ["Hf", 0.8581, 0.9079, 0.6621], ["Y", 0.0722, 0.9066, 0.7742], ["O", 0.7785, 0.9968, 0.5325], ["Y", 0.9315, 0.2122, 0.5695], ["O", 0.1625, 0.7424, 0.7825], ["H", 0.3221, 0.2572, 0.2099], ["H", 0.0196, 0.6007, 0.1993], ["H", 0.1924, 0.863, 0.2096], ["H", 0.8505, 0.5152, 0.1913], ["H", 0.7674, 0.4911, 0.9133], ["H", 0.2928, 0.8374, 0.9192], ["H", 0.8407, 0.7198, 0.8394], ["H", 0.4932, 0.1238, 0.8858]]}, "structure_after_r2scan": {"lattice_angstrom": [[10.97, 0.0, 0.0], [-5.485, 9.5, 0.0], [0.0, 0.0, 24.822]], "sites_fractional": [["W", 0.2412, 0.7295, 0.054], ["S", 0.9088, 0.395, 0.9917], ["S", 0.9073, 0.3941, 0.1175], ["W", 0.4076, 0.0637, 0.0546], ["S", 0.0713, 0.7272, 0.9911], ["S", 0.0749, 0.7308, 0.116], ["W", 0.2408, 0.2292, 0.0546], ["S", 0.906, 0.8963, 0.9913], ["S", 0.9085, 0.8965, 0.1182], ["W", 0.4076, 0.5633, 0.055], ["S", 0.0739, 0.2293, 0.9914], ["S", 0.0747, 0.2294, 0.1182], ["W", 0.5751, 0.8964, 0.0552], ["S", 0.2412, 0.5624, 0.9912], ["S", 0.2409, 0.564, 0.1181], ["W", 0.5732, 0.3958, 0.0547], ["S", 0.2414, 0.0635, 0.9908], ["S", 0.24, 0.0619, 0.1176], ["W", 0.7403, 0.7303, 0.0552], ["S", 0.4072, 0.3966, 0.9915], ["S", 0.4069, 0.3961, 0.118], ["W", 0.9073, 0.0629, 0.055], ["S", 0.5742, 0.7298, 0.9917], ["S", 0.5738, 0.7298, 0.1187], ["W", 0.7409, 0.2289, 0.0546], ["S", 0.4102, 0.8981, 0.9923], ["S", 0.4069, 0.8963, 0.1179], ["W", 0.906, 0.5609, 0.0545], ["S", 0.5746, 0.2303, 0.9913], ["S", 0.5743, 0.2295, 0.1181], ["W", 0.0738, 0.8969, 0.0537], ["S", 0.7396, 0.564, 0.9922], ["S", 0.739, 0.5623, 0.1175], ["W", 0.0749, 0.3961, 0.0549], ["S", 0.7411, 0.0625, 0.9915], ["S", 0.741, 0.0632, 0.1185], ["O", 0.8178, 0.4071, 0.7498], ["O", 0.7596, 0.4673, 0.3077], ["Y", 0.7209, 0.2898, 0.8302], ["O", 0.9236, 0.9891, 0.8047], ["O", 0.719, 0.7238, 0.5024], ["O", 0.2812, 0.1801, 0.6654], ["Y", 0.4505, 0.1614, 0.6258], ["O", 0.5225, 0.8358, 0.7893], ["O", 0.2902, 0.1835, 0.3664], ["Y", 0.3062, 0.4344, 0.522], ["O", 0.3189, 0.091, 0.4643], ["O", 0.5649, 0.3452, 0.8013], ["Y", 0.764, 0.2062, 0.7089], ["O", 0.2928, 0.0323, 0.7806], ["O", 0.7884, 0.2595, 0.6238], ["Y", 0.0149, 0.2257, 0.808], ["O", 0.6606, 0.7706, 0.3829], ["N", 0.3263, 0.6656, 0.3583], ["O", 0.5364, 0.1798, 0.7059], ["N", 0.2058, 0.7227, 0.5707], ["Y", 0.3664, 0.8909, 0.8105], ["Y", 0.6473, 0.0766, 0.4804], ["O", 0.9002, 0.5688, 0.5562], ["O", 0.1147, 0.5073, 0.2851], ["Hf", 0.75, 0.4241, 0.3907], ["O", 0.7933, 0.0732, 0.4201], ["Y", 0.0668, 0.5248, 0.7384], ["O", 0.5768, 0.4586, 0.3774], ["O", 0.8123, 0.6191, 0.4234], ["Hf", 0.2068, 0.5727, 0.6175], ["Hf", 0.618, 0.6076, 0.4342], ["O", 0.3891, 0.4881, 0.2969], ["Hf", 0.8458, 0.9704, 0.3641], ["O", 0.7719, 0.1297, 0.7975], ["Y", 0.8769, 0.7006, 0.2796], ["Y", 0.6205, 0.0744, 0.2854], ["O", 0.0069, 0.1225, 0.6401], ["Hf", 0.4923, 0.264, 0.5064], ["Y", 0.5361, 0.7245, 0.3027], ["Hf", 0.9384, 0.2813, 0.4184], ["Y", 0.2163, 0.4328, 0.3428], ["O", 0.713, 0.7565, 0.7311], ["O", 0.4807, 0.4265, 0.4783], ["O", 0.0681, 0.8473, 0.5052], ["Hf", 0.2825, 0.8962, 0.5248], ["O", 0.0245, 0.1863, 0.3648], ["Hf", 0.3905, 0.7655, 0.4296], ["N", 0.608, 0.2542, 0.4405], ["O", 0.2179, 0.2448, 0.7731], ["O", 0.3999, 0.5866, 0.5913], ["Y", 0.4984, 0.6251, 0.6808], ["N", 0.8853, 0.6861, 0.8161], ["Y", 0.1891, 0.3099, 0.6943], ["O", 0.783, 0.5834, 0.6612], ["O", 0.8307, 0.2963, 0.3516], ["O", 0.2405, 0.787, 0.8845], ["O", 0.87, 0.2743, 0.4959], ["Y", 0.0416, 0.7709, 0.4122], ["O", 0.5177, 0.1847, 0.3196], ["O", 0.4622, 0.87, 0.5053], ["Hf", 0.9007, 0.4111, 0.2804], ["O", 0.0231, 0.668, 0.3333], ["O", 0.9999, 0.2941, 0.7291], ["O", 0.4823, 0.435, 0.7131], ["O", 0.0213, 0.557, 0.6543], ["Y", 0.1577, 0.1563, 0.4356], ["O", 0.8038, 0.4534, 0.8943], ["O", 0.3209, 0.2482, 0.5573], ["O", 0.7635, 0.0053, 0.7021], ["O", 0.9455, 0.8904, 0.5907], ["O", 0.2514, 0.9141, 0.3558], ["O", 0.208, 0.7409, 0.4571], ["Y", 0.0234, 0.6157, 0.8595], ["O", 0.428, 0.851, 0.271], ["Y", 0.7187, 0.5431, 0.7471], ["O", 0.4478, 0.6384, 0.4681], ["O", 0.0083, 0.4211, 0.8309], ["N", 0.2655, 0.5451, 0.6949], ["Y", 0.1944, 0.0408, 0.2987], ["O", 0.1536, 0.3651, 0.4427], ["Hf", 0.404, 0.2348, 0.7521], ["O", 0.7833, 0.2436, 0.2391], ["Y", 0.0353, 0.7514, 0.6164], ["N", 0.9217, 0.566, 0.2192], ["O", 0.5255, 0.0871, 0.8602], ["O", 0.6023, 0.3507, 0.5782], ["Hf", 0.1471, 0.0932, 0.5955], ["O", 0.9504, 0.4789, 0.4248], ["O", 0.9678, 0.9407, 0.4284], ["Hf", 0.7239, 0.9239, 0.7759], ["O", 0.0563, 0.114, 0.5232], ["O", 0.5008, 0.9702, 0.4052], ["Y", 0.5728, 0.7717, 0.5464], ["O", 0.1543, 0.848, 0.248], ["Y", 0.0401, 0.5334, 0.5074], ["O", 0.6618, 0.7848, 0.626], ["O", 0.6607, 0.6359, 0.2662], ["O", 0.2342, 0.9707, 0.5973], ["O", 0.4782, 0.0858, 0.5451], ["O", 0.9701, 0.9138, 0.3182], ["Hf", 0.7903, 0.4463, 0.6136], ["O", 0.0012, 0.8645, 0.692], ["Hf", 0.2302, 0.7377, 0.3075], ["N", 0.1118, 0.4122, 0.5659], ["Y", 0.5264, 0.4028, 0.2928], ["O", 0.3305, 0.2198, 0.2436], ["Hf", 0.9071, 0.8981, 0.5096], ["O", 0.7224, 0.9565, 0.3034], ["Hf", 0.4288, 0.1087, 0.3913], ["Hf", 0.8428, 0.8942, 0.6633], ["Y", 0.056, 0.8932, 0.7754], ["O", 0.7659, 0.9842, 0.5326], ["Y", 0.9176, 0.1989, 0.5707], ["O", 0.1438, 0.7268, 0.7838], ["H", 0.2967, 0.264, 0.219], ["H", 0.0146, 0.6095, 0.1995], ["H", 0.1953, 0.8658, 0.2125], ["H", 0.8451, 0.5128, 0.1917], ["H", 0.7496, 0.5005, 0.8919], ["H", 0.2903, 0.8144, 0.9182], ["H", 0.8224, 0.7121, 0.8384], ["H", 0.4677, 0.1192, 0.8774]]}, "definitions": "The barrier for holes is the channel's valence edge less the insulator's, and that for electrons is the insulator's conduction edge less the channel's. By our own rule, the glass's valence edge passes over one filled level for every 20 anions, which in oxides usually puts it 0.2 to 0.7 eV under the highest, and with nitrogen can put it further. Its conduction edge passes over up to as many empty levels that are spread over fewer than ten atoms.", "run_times": ["r²SCAN and HSE06 on the channel in our DFT code, 2 runs (3 to 12 atoms): 22 to 28 s each on 16 vCPUs (AMD EPYC, Intel Xeon).", "melt, quench and vibrations of the glass with PET-MAD, 6 runs (97 atoms): 1,439 to 2,413 s each on 4 vCPUs (AMD EPYC).", "r²SCAN relaxation of the glass in our DFT code, 6 runs (97 atoms): 101 to 722 s each on 16 vCPUs (AMD EPYC, Intel Xeon).", "levels of the glass in our DFT code, once with HSE06 and twice with dielectric-dependent PBE0, 6 runs (97 atoms): 387 to 1,169 s each on 16 vCPUs (AMD EPYC, Intel Xeon).", "melt and quench of the film with PET-MAD, 16 runs (122 atoms): 1,320 to 3,031 s each on 4 vCPUs (AMD EPYC).", "relaxation of the sheet on the film with PET-MAD and D3, 16 runs (158 atoms): 363 to 605 s each on 4 vCPUs (AMD EPYC).", "r²SCAN+rVV10 relaxation of the stack in our DFT code, 15 runs (158 atoms): 81 to 156 s each on 16 vCPUs (AMD EPYC, Intel Xeon).", "r²SCAN+rVV10 relaxation of the stack in our DFT code, with no result as it stopped with an error, 2 runs: 309 to 461 s each on 16 vCPUs (AMD EPYC)."]}